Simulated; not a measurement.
{"formula": "Ru2SnGe", "space_group": "P4/mmm", "property": "Mössbauer parameters", "of": {"nucleus": "99Ru"}, "method": {"name": "r²SCAN", "program": "dft", "known_error": "In our tests its isomer shifts missed 11 measured ones by 0.06 mm/s on average, of a range of 1.9."}, "notes": ["The parameters are for atoms at rest. Velocities are for the γ ray of 89.4 keV. The coupling is eQVzz, for the excited level's tabulated quadrupole moment Q of +231 mb (Stone, IAEA, INDC(NDS)-0833, 2021).", "The isomer shift is against Ru metal, from the density at the nucleus by a straight line that is fitted to the measured shifts of 11 sites. Four of those are complex ions, which we calculated in salts of our own choice. We haven't compared this nucleus's calculated couplings with measured ones.", "Spin–orbit coupling is left out, which can move the gradients at and beside Sn. In our tests it moved some heavy elements' by next to nothing, and Bi's in Bi₂Se₃ by over half."], "values": {"sites": {"Ru": {"isomer_shift_mm_per_s": -0.71, "quadrupole_coupling_mm_per_s": 0.06, "Vzz_1e21_V_per_m2": 0.74, "asymmetry": 0, "Vzz_axis": "along c (towards a neighbouring Ru)"}}}, "structure": {"cell": {"a": 3.094, "c": 6.302}, "sites": [["Ru", "2g", 0, 0, 0.2686], ["Sn", "1c", 0.5, 0.5, 0], ["Ge", "1d", 0.5, 0.5, 0.5]], "relaxed_in": "r²SCAN", "starting_structure": "a calculated one from the Alexandria database"}, "ground_state": {"method": "r²SCAN", "program": "dft", "energy_above_hull_meV_per_atom": 92, "magnetic_order": "none"}, "notes_on_the_results": {"notes": ["By Löwdin's projections, Ru's d orbitals hold 7.60 electrons, and dxy + dx²−y² − (dxz + dyz)/2 − dz² is −0.01, with z along the axis of Vzz. These counts move charge from anions to cations, so they compare only between sites with like neighbours, and to about 0.03 electron. A positive imbalance makes Vzz more positive, but uneven p orbitals, which aren't counted, often outweigh it."]}, "run_times": {"this_property": ["r²SCAN single point with electric field gradients (4 atoms, 16,224 k-points): 9 s on 16 vCPUs (AMD EPYC).", "r²SCAN single point with electric field gradients (4 atoms, 6,084 k-points): 31 s on 4 vCPUs (Intel Xeon).", "r²SCAN single point (4 atoms, 3,388 k-points): 30 s on 4 vCPUs (Intel Xeon).", "Together these used 6.5 vCPU-minutes."]}}